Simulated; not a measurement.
{"formula": "CaEuNCl", "space_group": "R3m", "property": "refractive index and optical absorption", "method": {"name": "r²SCAN by independent particles, moved to HSE06's gap, without excitons, local fields, phonons or spin–orbit coupling", "program": "dft", "known_error": "Our tests don't cover a spectrum that fails its checks."}, "notes": ["Coordinates of k are in the reciprocal axes of the conventional cell.", "The remaining notes are on the crystal's structure and ground state.", "r²SCAN can make the volume of a compound of divalent Eu 5% too small.", "r²SCAN puts europium's filled 4f states too high, so the real gap may be much wider than r²SCAN's.", "r²SCAN can choose the wrong magnetic order, or give one to a crystal that really has none."], "caution": "Some of these results are doubtful; see the notes after them.", "structure": {"cell": {"a": 3.69, "c": 20.38}, "sites": [["Ca", "3a", 0, 0, 0], ["Eu", "3a", 0, 0, 0.4598], ["N", "3a", 0, 0, 0.7288], ["Cl", "3a", 0, 0, 0.2362]], "relaxed_in": "r²SCAN", "starting_structure": "a calculated one from the Open Quantum Materials Database"}, "values": {"refractive_index_at_589_nm": null, "onset_of_direct_absorption_at_1_per_μm_eV": null}, "ground_state": {"method": "r²SCAN", "program": "dft", "energy_above_hull_meV_per_atom": 10, "magnetic_order": "ferromagnetic"}, "notes_on_the_results": {"notes": ["The unshifted direct gap is under 0.15 eV. The dipoles grow as one over that gap, and a shift doesn't shrink them, so the absorption near the edge can be far too high. So none of the figures in these notes is given as a value.", "Optical spectrum by independent particles, in the DFT code with r²SCAN, without excitons, local fields, phonons or spin–orbit coupling. Every transition is moved up by 1.27 eV, which makes the least direct gap 1.41 eV, as in HSE06. The band gap in HSE06 is 1.36 eV, and without phonons nothing is absorbed between the two.", "The transition across r²SCAN's least direct gap, at the zone-boundary point k = (0, 0.5, 1), is weak: its Kane energy 2|p|²/m is 0.05 eV, as a mean over polarisations (0.08 across c and 0.00 along c). No transition at that point up to 3.0 eV higher has a mean Kane energy of 1 eV. But absorption is strong just above that gap, from transitions at other k-points, so this one doesn't describe the edge, which is given no Kane energy.", "Averaged over polarisations, absorption reaches 1 per μm (10⁴ cm⁻¹) at 1.41 eV, which is 0.05 eV above the band gap of 1.36 eV, and 10 per μm at 1.44 eV. At 589 nm (2.10 eV) it is 28 per μm.", "The polarisations' onsets lie close together: their spread, from where one reaches 1 per μm to where all do, is 0.06 eV.", "Up to 8 eV, the mean ε₂, smoothed by 0.1 eV, has peaks of 6.8 at 2.0 eV, 1.9 at 3.4 eV and 4.0 at 6.0 eV.", "With the ions held, the mean permittivity is 6.84 in the static limit, for a long-wave index of 2.62 and a birefringence of 0.336. At 589 nm the mean refractive index is 2.36 (2.38 across c and 2.33 along c), with a birefringence of 0.055. That photon's energy lies above the direct gap, so the index there is the real part of a complex one, and can change fast with the wavelength. The mean index doesn't rise from 656 nm to 486, where it is 2.95 and 1.61, so it has no Abbe number.", "Sunlight (AM1.5G) offers 34.2 mA/cm² above the band gap of 1.36 eV, of which a film 500 nm thick on a mirror, with no reflection at its front, absorbs 32.4. With only the radiative loss of a perfect absorber with that gap, the film's efficiency would be 31.8%.", "The shift exceeds the gap that it corrects, so the strength of the absorption near the edge is uncertain. In a magnet one shift for all transitions is crude, and those within an ion's own shell, which colour many such crystals, are missing. r²SCAN misplaces the f levels of Eu, so the transitions from or to them are unreliable."]}, "run_times": {"this_property": ["HSE06 single point with band energies (4 atoms, 100 k-points, bands at 4 k-points, spin-polarised): 24 s on 16 vCPUs (Intel Xeon).", "r²SCAN single point with independent-particle optics (4 atoms, 512 k-points, 57 bands, k·p interpolation between the k-points, spin-polarised): 67 s on 4 vCPUs (Intel Xeon).", "r²SCAN single point with independent-particle optics (4 atoms, 512 k-points, 1 k-point for the optics, 23 empty bands, spin-polarised): 78 s on 4 vCPUs (Intel Xeon).", "Together these used 16 vCPU-minutes."]}}